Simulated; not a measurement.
{"formula": "BeZnSn2As4", "space_group": "I-42m", "property": "phonon spectrum", "method": {"name": "harmonic phonons by finite displacements in r²SCAN", "program": "The DFT code for the forces and phonopy 4.13 for the interpolation, with our own scripts for the force constants and sums", "known_error": "In our tests of r²SCAN on insulators without moments, the highest optical frequency at Γ, without any longitudinal shift, was typically 1.3% from the measured one (91 crystals) and the entropy at 298 K 1.2% (62), with nine in ten within about 6 and 4%, but one soft polar mode was 30% too low."}, "notes": ["The force constants are from frozen waves at 4 distinct wavevectors, on a superlattice that is at least 11 Å across.", "The LO–TO splitting is from Born charges and ε∞ found by perturbation theory with r²SCAN.", "The optical frequencies at Γ are without the shift of the longitudinal modes.", "The sums over the modes are given whether or not the crystal survives to each temperature, and leave out anharmonicity and thermal expansion.", "An instability between the calculated wavevectors could be missed, as could a weak one to a uniform strain.", "The Debye temperature is that of a Debye spectrum with the same mean frequency, and can lie far from the usual one, which rests on the sound waves.", "The dispersion's lines are in the reciprocal axes of the conventional cell, and run from Γ up to the wave that doubles the primitive cell. A point with * is interpolated, which is least sure for the lowest branches, and can make a real mode imaginary. At ζ = 0 the longitudinal modes have their shift for that direction.", "Wavevectors q are in the reciprocal axes of the conventional cell.", "The values leave out spin–orbit coupling.", "The remaining notes are on the crystal's structure and ground state.", "With spin–orbit coupling a gap in r²SCAN is usually too narrow, so it needn't be nearer the real one than the gap without."], "caution": "The crystal's structure or ground state is in some doubt; see the notes after the results.", "values": {"has_imaginary_modes": false, "highest_frequency_cm-1": 495, "optical_frequencies_at_gamma_cm-1": [75, 75, 84, 109, 109, 110, 185, 189, 195, 195, 207, 210, 223, 223, 226, 226, 238, 244, 443, 483, 483], "highest_longitudinal_frequency_at_gamma_cm-1": 488, "frequencies_at_zone_boundary_cm-1": {"q = (1/2, 1/2, 0)": [53, 53, 64, 64, 67, 77, 92, 105, 142, 170, 195, 201, 210, 213, 215, 217, 217, 224, 227, 235, 249, 446, 483, 495], "q = (0, 0, 1)": [59, 59, 64, 68, 68, 89, 89, 92, 103, 161, 207, 207, 208, 210, 210, 221, 221, 225, 225, 231, 256, 449, 491, 491], "q = (1/2, 0, 1/2)": [64, 67, 76, 79, 82, 93, 110, 110, 121, 147, 175, 177, 191, 213, 217, 226, 230, 232, 233, 236, 237, 428, 489, 489]}, "dispersion_cm-1": {"(ζ, 0, 0)": {"ζ = 0": [0, 0, 0, 75, 75, 84, 109, 110, 110, 185, 189, 195, 197, 207, 210, 223, 223, 226, 236, 238, 244, 443, 482, 488], "ζ = 1/4*": [37, 43, 59, 76, 84, 85, 97, 107, 118, 171, 179, 193, 196, 208, 213, 221, 228, 229, 234, 237, 242, 435, 485, 488], "ζ = 1/2*": [63, 68, 71, 77, 88, 96, 107, 111, 118, 152, 168, 186, 186, 213, 220, 225, 229, 232, 233, 236, 237, 428, 489, 489], "ζ = 3/4*": [67, 67, 70, 75, 76, 89, 94, 98, 115, 163, 176, 194, 195, 212, 223, 226, 227, 229, 230, 231, 246, 439, 490, 491], "ζ = 1": [59, 59, 64, 68, 68, 89, 89, 92, 103, 161, 207, 207, 208, 210, 210, 221, 221, 225, 225, 231, 256, 449, 491, 491]}, "(ζ, ζ, 0)": {"ζ = 0": [0, 0, 0, 75, 75, 84, 109, 110, 110, 185, 189, 195, 197, 207, 210, 223, 223, 226, 236, 238, 244, 443, 482, 488], "ζ = 1/8*": [23, 29, 46, 75, 82, 83, 100, 105, 119, 175, 186, 199, 201, 201, 210, 223, 226, 226, 234, 239, 243, 439, 484, 487], "ζ = 1/4*": [42, 57, 68, 80, 80, 85, 91, 100, 122, 167, 188, 190, 203, 208, 210, 221, 224, 226, 235, 240, 243, 436, 486, 488], "ζ = 3/8*": [57, 58, 66, 70, 74, 80, 86, 104, 132, 173, 186, 196, 208, 211, 214, 217, 225, 227, 228, 235, 247, 441, 484, 493], "ζ = 1/2": [53, 53, 64, 64, 67, 77, 92, 105, 142, 170, 195, 201, 210, 213, 215, 217, 217, 224, 227, 235, 249, 446, 483, 495]}, "(0, 0, ζ)": {"ζ = 0": [0, 0, 0, 75, 75, 84, 109, 109, 111, 185, 189, 195, 195, 207, 211, 223, 223, 226, 226, 244, 248, 448, 482, 482], "ζ = 1/4*": [19, 19, 32, 75, 75, 81, 106, 106, 109, 186, 192, 198, 198, 200, 214, 222, 222, 226, 226, 242, 250, 448, 484, 484], "ζ = 1/2*": [37, 37, 62, 74, 74, 74, 99, 99, 104, 183, 194, 198, 203, 203, 214, 222, 222, 226, 226, 239, 253, 448, 487, 487], "ζ = 3/4*": [52, 52, 67, 71, 71, 86, 92, 92, 100, 169, 200, 205, 208, 208, 212, 221, 221, 225, 225, 234, 256, 449, 490, 490], "ζ = 1": [59, 59, 64, 68, 68, 89, 89, 92, 103, 161, 207, 207, 208, 210, 210, 221, 221, 225, 225, 231, 256, 449, 491, 491]}}, "density_of_states": {"bin_width_cm-1": 25, "percent_of_modes": [0, 2, 13, 14, 7, 2, 5, 10, 15, 20, 0, 0, 0, 0, 0, 0, 0, 4, 0, 8]}, "mean_frequency_cm-1": 196, "mean_frequency_by_element_cm-1": {"Be": 449, "Zn": 147, "Sn": 138, "As": 174}, "debye_temperature_of_the_mean_frequency_K": 376, "widest_gap_cm-1": 172, "branch_groups": [{"branches": 21, "range_cm-1": [0, 256], "kinetic_energy_percent": {"As": 56, "Sn": 29, "Zn": 14}}, {"branches": 1, "range_cm-1": [428, 449], "kinetic_energy_percent": {"Be": 94}}, {"branches": 2, "range_cm-1": [483, 495], "kinetic_energy_percent": {"Be": 93}}], "zero_point_energy_meV_per_atom": 36.5, "vibrational_free_energy_meV_per_atom": {"50 K": 36, "100 K": 32, "200 K": 13, "298 K": -15, "600 K": -145, "1000 K": -376}, "vibrational_entropy_J_per_K_mol_atoms": {"50 K": 3.9, "100 K": 11.3, "200 K": 23.7, "298 K": 32.4, "600 K": 48.9, "1000 K": 61.5}, "isochoric_heat_capacity_J_per_K_mol_atoms": {"50 K": 7.1, "100 K": 14.5, "200 K": 20.6, "298 K": 22.7, "600 K": 24.3, "1000 K": 24.7}, "isochoric_specific_heat_at_298_K_J_per_g_K": 0.297, "mean_on_site_force_constant_N_per_m": {"Be": 111, "Zn": 99, "Sn": 172, "As": 158}, "rms_displacement_along_one_axis_at_298_K_Å": {"Be": 0.102, "Zn": 0.106, "Sn": 0.09, "As": 0.089}, "rms_displacement_along_one_axis_at_0_K_Å": {"Be": 0.07, "Zn": 0.047, "Sn": 0.038, "As": 0.041}, "rms_displacement_by_axis_at_298_K_Å": {"Be": {"c": 0.102, "perpendicular to c": 0.102}, "Zn": {"c": 0.108, "perpendicular to c": 0.104}, "Sn": {"c": 0.091, "perpendicular to c": 0.09}, "As": {"c": 0.088, "perpendicular to c": 0.089}}}, "structure": {"cell": {"a": 5.781, "c": 11.359}, "sites": [["Be", "2a", 0, 0, 0], ["Zn", "2b", 0, 0, 0.5], ["Sn", "4d", 0, 0.5, 0.25], ["As", "8i", 0.2364, 0.2364, 0.1066]], "relaxed_in": "r²SCAN", "starting_structure": "a calculated one from the Alexandria database"}, "ground_state": {"method": "r²SCAN", "program": "dft", "energy_above_hull_meV_per_atom": 4, "magnetic_order": "none"}, "notes_on_the_results": {"notes": ["The zone's boundary is listed only where a wave doubles the cell. The softest mode there has 64% of its kinetic energy on Sn and 36% on As, and moves the atoms mostly perpendicular to c.", "The remaining notes are on the crystal's structure and ground state.", "In r²SCAN, a gap as narrow as this crystal's is often half the real one, or less."]}, "run_times": {"this_property": ["r²SCAN single point (8 atoms, 288 k-points): 18 s on 4 vCPUs (AMD EPYC).", "r²SCAN single point, 34 runs: from 13 s (8 atoms, 288 k-points) to 41 s (16 atoms, 144 k-points) on 16 vCPUs (AMD EPYC), summing to 16 min.", "r²SCAN DFPT permittivity and Born charges with their ground state (8 atoms, 200 k-points, further k-points of its own for the field's response): 60 s on 16 vCPUs (AMD EPYC).", "phonopy, phonon spectrum and thermal properties from given force constants (8 atoms): 2 s on 4 vCPUs (AMD EPYC).", "phonopy, phonon density of states from given force constants (8 atoms): 1 s on 4 vCPUs (AMD EPYC).", "phonopy, phonon dispersion from given force constants (8 atoms): 1 s on 4 vCPUs (AMD EPYC).", "Together these used 4.5 vCPU-hours."]}}